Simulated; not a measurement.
{"formula": "AgNb3O8", "space_group": "Ibam", "property": "point defect", "of": {"defect": "interstitial H"}, "method": {"name": "DD-RSH-CAM supercell at one k-point, with the atoms held where r²SCAN left them after a search in PBEsol, and corrected for its size", "program": "VASP 6.6.1, with our DFT code for the band gap and the permittivities, and pydefect 0.10.1 for the correction", "known_error": "This sort of defect wasn't checked systematically, but donors' levels deeper than 0.1 eV were 0.4 eV from measured ones on average, and anion vacancies' 0.2 eV."}, "notes": ["Charges from +1 to −1 were calculated, in a supercell of 96 atoms whose images lie 10.2 Å apart. There, at one k-point, VASP relaxed twelve defect structures with PBEsol, and then, with r²SCAN, the best at each charge that the defect held. A relaxation stops, often at its first step in the second functional, once it is predicted to gain under 4 meV more in the first or 8 meV in the second, and that gain is counted. One that runs out of steps may have up to 50 meV left. The size correction (after Kumagai and Oba) uses a static permittivity of 24 to 75 by axis.", "VASP then ran DD-RSH-CAM on four of the defect's structures and on the perfect cell, with the atoms held. Those are the states that were stable in r²SCAN or might become so, and the hybrid hasn't tested any other charge. The valence-band top is the perfect cell's highest level, moved by r²SCAN's step from its k-point to the true top, and the gap of 3.8 eV is DD-RSH-CAM's by our DFT code. DD-RSH-CAM's share of exact exchange falls from 100% at short range to 15% at long range, which is the inverse of the crystal's electronic permittivity, and is half way between at 0.3 Å. Where a band edge is made of d levels whose shell isn't full, DD-RSH-CAM's gap can be far too wide: by 1 to 3 eV in the monoxides from MnO to NiO (Liu et al., 2020, J. Phys.: Condens. Matter 32, 015502). In our tests it is 0.7 eV too wide in TiO₂, whose shell is empty, and in LiCoO₂, whose cobalt has no moment, it is 6.5 eV where HSE06 gives 4.2.", "Only a few of its possible places were calculated, so a lower one may have been missed. Only the nearest neighbours are listed, so longer bonds may be left out.", "The remaining notes are on the crystal's structure and ground state.", "The measured crystal that matches it was made under high pressure, and may be only metastable at normal pressure.", "A real form can lie above another if it is made at high pressure or temperature. DFT can also misrank two forms, as r²SCAN puts rutile above anatase, and hcp Co above bcc.", "r²SCAN puts Cu's and Ag's filled d levels too high, so such a compound's gap is typically 0.8 to 1.5 eV too narrow, and can close."], "caution": "Some of these results are doubtful; see the notes after them.", "values": {"host_band_gap_eV": 3.77, "stable_charges": [1, 0], "further_charges_may_be_stable": true, "transition_levels": [{"charges": "+1/0", "above_valence_band_eV": null, "below_conduction_band_eV": null}]}, "structure": {"cell": {"a": 7.399, "b": 10.355, "c": 7.049}, "sites": [["Ag", "4a", 0, 0, 0.25], ["Nb", "4b", 0.5, 0, 0.25], ["Nb", "8j", 0.245, 0.2338, 0], ["O", "8j", 0.0125, 0.1682, 0], ["O", "8j", 0.1094, 0.5746, 0], ["O", "16k", 0.1925, 0.3581, 0.1994]], "relaxed_in": "r²SCAN", "starting_structure": "a measured one from the Crystallography Open Database"}, "ground_state": {"method": "r²SCAN", "program": "our DFT code", "energy_above_hull_meV_per_atom": 9, "magnetic_order": "none"}, "notes_on_the_results": {"notes": ["As the Fermi level rises through the gap, the defect's charge goes from +1 to 0. (+1/0) isn't settled: at a charge of 0, the study in r²SCAN traps its electron, and the hybrid binds it less than that study does, and by under 0.6 eV if at all, on a structure from that study. It isn't known whether the defect can turn negative.", "Counting from the valence-band top, the study from r²SCAN's energies, in HSE06's gap of 3.0 eV, has (+1/0) at 2.73 eV. That puts (+1/0) 0.31 eV below HSE06's conduction-band bottom. Not all of that study's levels are settled.", "At a charge of +1, it has 1 O at 0.98 Å.", "The study in r²SCAN traps an electron 0.31 eV from the conduction-band bottom, at a charge of 0. Methods can differ by half an eV or more on such a carrier, even on one structure.", "These further numbers aren't settled. A state at a charge of 0 isn't counted, since a carrier is bound less than in the study in r²SCAN. If it is counted, then by DD-RSH-CAM's own states, at +1, 0 and −1, (+1/0) lies 1.30 eV inside the conduction band. At a charge of 0 another structure lies 1.82 eV lower, but there a carrier has a wide orbital, which in so small a cell gains too much by exchange with itself.", "No starting structure put a second electron into the first one's distortion, so a state with two may lie lower than any here, which would deepen its level or add one.", "The remaining notes are on the crystal's structure and ground state.", "The crystal lies 9 meV per atom above another structure of this formula, one built by analogy with a form of AgTa₃O₈, in space group P2_1/c."]}, "run_times": {"this_property": ["Our DFT code, r²SCAN DFPT permittivity and Born charges with their ground state (24 atoms, 72 k-points, 192-point k-mesh for the field's response in a reduced basis): 5.2 min on 16 vCPUs (Intel Xeon).", "Our DFT code, RPA@r²SCAN dielectric matrix at one q-point with its ground state (24 atoms, 4 k-points, 1,127 empty bands, 150 eV screening cutoff): 1.9 min on 16 vCPUs (Intel Xeon).", "Our DFT code, DD-RSH-CAM single point (24 atoms, 45 k-points): 74 s on 16 vCPUs (AMD EPYC).", "Our DFT code, DD-RSH-CAM's screened stand-in single point with band energies (24 atoms, 45 k-points, bands at 2 k-points): 89 s on 16 vCPUs (AMD EPYC).", "Our DFT code, r²SCAN single point (24 atoms, 45 k-points): 9 s on 4 vCPUs (Intel Xeon).", "Our DFT code, HSE06 single point with band energies (24 atoms, 45 k-points, bands at 2 k-points): 2.2 min on 16 vCPUs (Intel Xeon).", "Our DFT code, r²SCAN single point with band energies (24 atoms, 4×4×4 k-mesh, bands at 4 k-points): 19 s on 4 vCPUs (Intel Xeon).", "Our DFT code, r²SCAN DFPT Γ-point phonons, permittivity and Born charges with their ground state (24 atoms, 72 k-points, 192-point k-mesh for the field's response in a reduced basis): 39 min on 16 vCPUs (Intel Xeon).", "pydefect, finite-size charge corrections, 18 runs: 2 to 6 s each on 4 vCPUs (AMD EPYC), summing to 62 s.", "Its runs, timed or not, include those on the perfect crystal, and the semilocal search for the defect's structures."]}}